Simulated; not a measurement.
{"formula": "Cs2CaP2O6", "space_group": "R-3m", "property": "band gap", "method": {"name": "HSE06, without phonons or spin–orbit coupling, but for the values that name the coupling", "program": "dft"}, "notes": ["Coordinates of k are in the reciprocal axes of the conventional cell."], "values": {"band_gap_eV": 6.61, "gap_type": "indirect", "valence_top_at": "zone-boundary point k = (0, 0, 1.5)", "conduction_bottom_at": "Γ", "least_direct_gap_eV": 7.22, "least_direct_gap_at": "zone-boundary point k = (0, 0, 1.5)", "band_gap_with_spin_orbit_eV": 6.61}, "structure": {"cell": {"a": 6.045, "c": 17.112}, "sites": [["Cs", "6c", 0, 0, 0.2274], ["Ca", "3a", 0, 0, 0], ["P", "6c", 0, 0, 0.435], ["O", "18h", 0.1407, 0.8593, 0.5907]], "relaxed_in": "r²SCAN", "starting_structure": "a guess, made by putting other elements into another crystal's structure, and relaxing or resizing it with learned potentials"}, "ground_state": {"method": "r²SCAN", "program": "dft", "energy_above_hull_meV_per_atom": 9, "band_gap_eV": 5.71, "magnetic_order": "none"}, "notes_on_the_results": {"notes": ["Spin–orbit coupling doesn't change the gap in r²SCAN on this structure, and so is taken not to change HSE06's."], "on_the_method": {"known_error": "In our tests on 19 crystals other than halides to which it gave over 6 eV, HSE06 missed the measured gap, mostly an edge of absorption, by 0.65 eV on average, and was usually too narrow."}}, "run_times": {"this_property": ["HSE06 single point with band energies (11 atoms, 3×3×3 k-mesh, bands at 4 k-points): 11 s on 16 vCPUs (Intel Xeon).", "r²SCAN+SOC single point with band energies (11 atoms, 4×4×4 k-mesh, with a search for the band edges over many further k-points): 7 s on 16 vCPUs (Intel Xeon).", "Together these used 4.8 vCPU-minutes.", "Of these, the runs added for a study of the band edges with spin–orbit coupling (methods run: r²SCAN+SOC) used 1.9 vCPU-minutes.", "A calculation may also rest on runs that weren't added for it."]}}